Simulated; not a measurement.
{"material": "amorphous Zr₀.₇Sr₀.₃O₁.₂₄N₀.₃₁ on GaN", "family": "amorphous insulators on GaN and silicon carbide", "design": {"channel": "GaN", "host": "Zr", "guest": "Sr", "share": 0.3, "nitrogen": 0.2}, "what": "one periodic stack of amorphous Zr₀.₇Sr₀.₃O₁.₂₄N₀.₃₁ and GaN(0001), with two interfaces", "formula": "Ga120Sr12Zr28H18N134O56", "method": "Quenched from the melt with the learned potential PET-MAD, and partly relaxed in r²SCAN with the channel's inner planes held. The barriers use this stack's line-up, HSE06 edges for the channel, and dielectric-dependent PBE0 edges for the vibrating glass. The channel is two mirrored halves, whose backs are capped with hydrogen and face each other across a gap.", "check_against_measurements": {"summary": "Barriers for holes were compared with 18 photoemission values from three groups, mostly of simple oxides on GaN. A change of insulator within one group's values was 0.63 eV off, against 1.03 eV for predicting no change, but among the metal oxides alone it was hardly better than predicting no change. Barriers for electrons failed the same check (1.6 eV off, no better than no change), and oxynitrides, the interface's own dipole and the other properties are unchecked.", "properties": {"barrier for holes": {"bar": "missed, with an error in a change of 0.63 eV, where 0.5 was allowed and predicting no change gives 1.03", "least_change_taken_as_resolved": "0.65 eV"}}, "failed": {"barrier for electrons": "an error in a change of 1.63 eV, against a bar of 0.50 and 1.60 for predicting no change"}}, "caveats": ["The hybrid's gaps of these glasses can miss those of real films by about 2 eV either way. Silica's is 9.9 eV against a measured 8.9 (Afanas'ev and Stesmans, 2000), and MgO's barriers on GaN are 2.3 eV for holes and 0.1 for electrons, against a measured 1.2 and 2.8 (Supardan and colleagues, 2019)."], "caution": "Some of these results are doubtful; see the notes after them.", "against_photoemission": "This very pair wasn't compared. In the check's ZrO₂ on GaN, the insulator's conduction edge over the channel's valence edge is 0.32 eV below one group's measured value, and the barrier for holes is 0.75 eV above one group's measured value. Nitrogen moves the valence edge, and this design may miss by another amount.", "quench_ps": 13.8, "barriers_ev": {"electrons": 1.501, "holes": -0.206}, "r2scan_gap_at_one_k_point_ev": 1.403, "largest_force_left_ev_angstrom": 0.262, "structure_from_learned_potential": {"lattice_angstrom": [[9.567, 5.524, 0.0], [-9.567, 5.524, 0.0], [0.0, 0.0, 47.146]], "sites_fractional": [["Ga", 0.0016, 0.5076, 0.5932], ["Ga", 0.166, 0.8419, 0.5962], ["Ga", 0.9996, 0.0014, 0.5863], ["Ga", 0.1689, 0.3354, 0.5965], ["Ga", 0.3333, 0.6652, 0.5958], ["Ga", 0.3438, 0.1718, 0.5959], ["Ga", 0.506, 0.5034, 0.5987], ["Ga", 0.6649, 0.8338, 0.5957], ["Ga", 0.4955, 0.9983, 0.5949], ["Ga", 0.6701, 0.338, 0.5966], ["Ga", 0.8271, 0.6698, 0.5924], ["Ga", 0.8377, 0.1726, 0.5951], ["N", 0.17, 0.6741, 0.582], ["N", 0.3325, 0.0028, 0.5811], ["N", 0.1706, 0.1683, 0.5823], ["N", 0.3364, 0.5005, 0.5826], ["N", 0.499, 0.8329, 0.5818], ["N", 0.5044, 0.339, 0.5818], ["N", 0.6621, 0.6689, 0.5806], ["N", 0.8322, 0.0025, 0.5813], ["N", 0.6667, 0.1672, 0.5828], ["N", 0.8337, 0.5043, 0.5811], ["N", 0.9987, 0.8341, 0.5799], ["N", 0.0037, 0.3396, 0.5814], ["Ga", 0.168, 0.668, 0.5403], ["Ga", 0.3332, 0.0004, 0.54], ["Ga", 0.1701, 0.1695, 0.5395], ["Ga", 0.3349, 0.5006, 0.541], ["Ga", 0.4994, 0.8328, 0.5403], ["Ga", 0.5012, 0.3351, 0.5406], ["Ga", 0.6645, 0.6661, 0.5398], ["Ga", 0.8306, 0.9999, 0.5391], ["Ga", 0.6661, 0.167, 0.5407], ["Ga", 0.8327, 0.4995, 0.5397], ["Ga", 0.0004, 0.8315, 0.5385], ["Ga", 0.001, 0.3342, 0.54], ["N", 0.0, 0.5, 0.5265], ["N", 0.1667, 0.8333, 0.5265], ["N", 0.0, 0.0, 0.5265], ["N", 0.1667, 0.3333, 0.5265], ["N", 0.3333, 0.6667, 0.5265], ["N", 0.3333, 0.1667, 0.5265], ["N", 0.5, 0.5, 0.5265], ["N", 0.6667, 0.8333, 0.5265], ["N", 0.5, 0.0, 0.5265], ["N", 0.6667, 0.3333, 0.5265], ["N", 0.8333, 0.6667, 0.5265], ["N", 0.8333, 0.1667, 0.5265], ["Ga", 0.0, 0.5, 0.4849], ["Ga", 0.1667, 0.8333, 0.4849], ["Ga", 0.0, 0.0, 0.4849], ["Ga", 0.1667, 0.3333, 0.4849], ["Ga", 0.3333, 0.6667, 0.4849], ["Ga", 0.3333, 0.1667, 0.4849], ["Ga", 0.5, 0.5, 0.4849], ["Ga", 0.6667, 0.8333, 0.4849], ["Ga", 0.5, 0.0, 0.4849], ["Ga", 0.6667, 0.3333, 0.4849], ["Ga", 0.8333, 0.6667, 0.4849], ["Ga", 0.8333, 0.1667, 0.4849], ["N", 0.1667, 0.6667, 0.4714], ["N", 0.3333, 1.0, 0.4714], ["N", 0.1667, 0.1667, 0.4714], ["N", 0.3333, 0.5, 0.4714], ["N", 0.5, 0.8333, 0.4714], ["N", 0.5, 0.3333, 0.4714], ["N", 0.6667, 0.6667, 0.4714], ["N", 0.8333, 1.0, 0.4714], ["N", 0.6667, 0.1667, 0.4714], ["N", 0.8333, 0.5, 0.4714], ["N", 0.0, 0.8333, 0.4714], ["N", 1.0, 0.3333, 0.4714], ["Ga", 0.1667, 0.6667, 0.4299], ["Ga", 0.3333, 1.0, 0.4299], ["Ga", 0.1667, 0.1667, 0.4299], ["Ga", 0.3333, 0.5, 0.4299], ["Ga", 0.5, 0.8333, 0.4299], ["Ga", 0.5, 0.3333, 0.4299], ["Ga", 0.6667, 0.6667, 0.4299], ["Ga", 0.8333, 1.0, 0.4299], ["Ga", 0.6667, 0.1667, 0.4299], ["Ga", 0.8333, 0.5, 0.4299], ["Ga", 0.0, 0.8333, 0.4299], ["Ga", 1.0, 0.3333, 0.4299], ["N", 0.0, 0.5, 0.4163], ["N", 0.1667, 0.8333, 0.4163], ["N", 0.0, 0.0, 0.4163], ["N", 0.1667, 0.3333, 0.4163], ["N", 0.3333, 0.6667, 0.4163], ["N", 0.3333, 0.1667, 0.4163], ["N", 0.5, 0.5, 0.4163], ["N", 0.6667, 0.8333, 0.4163], ["N", 0.5, 0.0, 0.4163], ["N", 0.6667, 0.3333, 0.4163], ["N", 0.8333, 0.6667, 0.4163], ["N", 0.8333, 0.1667, 0.4163], ["Ga", 0.0, 0.5, 0.3748], ["Ga", 0.1667, 0.8333, 0.3748], ["Ga", 0.0, 0.0, 0.3748], ["Ga", 0.1667, 0.3333, 0.3748], ["Ga", 0.3333, 0.6667, 0.3748], ["Ga", 0.3333, 0.1667, 0.3748], ["Ga", 0.5, 0.5, 0.3748], ["Ga", 0.6667, 0.8333, 0.3748], ["Ga", 0.5, 0.0, 0.3748], ["Ga", 0.6667, 0.3333, 0.3748], ["Ga", 0.8333, 0.6667, 0.3748], ["Ga", 0.8333, 0.1667, 0.3748], ["N", 0.1667, 0.6667, 0.3612], ["N", 0.3333, 1.0, 0.3612], ["N", 0.1667, 0.1667, 0.3612], ["N", 0.3333, 0.5, 0.3612], ["N", 0.5, 0.8333, 0.3612], ["N", 0.5, 0.3333, 0.3612], ["N", 0.6667, 0.6667, 0.3612], ["N", 0.8333, 1.0, 0.3612], ["N", 0.6667, 0.1667, 0.3612], ["N", 0.8333, 0.5, 0.3612], ["N", 0.0, 0.8333, 0.3612], ["N", 1.0, 0.3333, 0.3612], ["H", 0.3333, 1.0, 0.3396], ["H", 0.1667, 0.1667, 0.3396], ["H", 0.3333, 0.5, 0.3396], ["H", 0.5, 0.8333, 0.3396], ["H", 0.6667, 0.6667, 0.3396], ["H", 0.6667, 0.1667, 0.3396], ["H", 0.8333, 0.5, 0.3396], ["H", 0.0, 0.8333, 0.3396], ["H", 1.0, 0.3333, 0.3396], ["Ga", 0.0022, 0.502, 0.0015], ["Ga", 0.1672, 0.8389, 0.0031], ["Ga", 0.002, 0.003, 0.0074], ["Ga", 0.1749, 0.3387, 0.9974], ["Ga", 0.333, 0.6734, 0.9969], ["Ga", 0.3426, 0.1716, 0.9982], ["Ga", 0.5022, 0.5047, 0.9993], ["Ga", 0.6658, 0.8324, 0.0016], ["Ga", 0.502, 0.003, 0.0007], ["Ga", 0.6733, 0.3452, 0.0036], ["Ga", 0.8309, 0.669, 0.0015], ["Ga", 0.8345, 0.1696, 0.9978], ["N", 0.1691, 0.6711, 0.0139], ["N", 0.3381, 0.0069, 0.0141], ["N", 0.1728, 0.1699, 0.012], ["N", 0.3354, 0.5075, 0.0121], ["N", 0.4995, 0.8355, 0.0134], ["N", 0.5006, 0.3387, 0.0142], ["N", 0.6653, 0.6674, 0.0147], ["N", 0.834, 0.0031, 0.0136], ["N", 0.6703, 0.1717, 0.0133], ["N", 0.8403, 0.5088, 0.0157], ["N", 0.9977, 0.8348, 0.0151], ["N", 0.0041, 0.3316, 0.0121], ["Ga", 0.1678, 0.6667, 0.0551], ["Ga", 0.335, 0.002, 0.0554], ["Ga", 0.1701, 0.1697, 0.0552], ["Ga", 0.334, 0.5019, 0.0541], ["Ga", 0.4985, 0.8327, 0.0549], ["Ga", 0.4997, 0.3343, 0.0553], ["Ga", 0.6659, 0.6659, 0.0556], ["Ga", 0.8317, 0.0006, 0.0558], ["Ga", 0.6673, 0.1669, 0.055], ["Ga", 0.8347, 0.5013, 0.0562], ["Ga", 0.9993, 0.8317, 0.0566], ["Ga", 0.0006, 0.3325, 0.0542], ["N", 0.0, 0.5, 0.0687], ["N", 0.1667, 0.8333, 0.0687], ["N", 0.0, 0.0, 0.0687], ["N", 0.1667, 0.3333, 0.0687], ["N", 0.3333, 0.6667, 0.0687], ["N", 0.3333, 0.1667, 0.0687], ["N", 0.5, 0.5, 0.0687], ["N", 0.6667, 0.8333, 0.0687], ["N", 0.5, 0.0, 0.0687], ["N", 0.6667, 0.3333, 0.0687], ["N", 0.8333, 0.6667, 0.0687], ["N", 0.8333, 0.1667, 0.0687], ["Ga", 0.0, 0.5, 0.1102], ["Ga", 0.1667, 0.8333, 0.1102], ["Ga", 0.0, 0.0, 0.1102], ["Ga", 0.1667, 0.3333, 0.1102], ["Ga", 0.3333, 0.6667, 0.1102], ["Ga", 0.3333, 0.1667, 0.1102], ["Ga", 0.5, 0.5, 0.1102], ["Ga", 0.6667, 0.8333, 0.1102], ["Ga", 0.5, 0.0, 0.1102], ["Ga", 0.6667, 0.3333, 0.1102], ["Ga", 0.8333, 0.6667, 0.1102], ["Ga", 0.8333, 0.1667, 0.1102], ["N", 0.1667, 0.6667, 0.1238], ["N", 0.3333, 1.0, 0.1238], ["N", 0.1667, 0.1667, 0.1238], ["N", 0.3333, 0.5, 0.1238], ["N", 0.5, 0.8333, 0.1238], ["N", 0.5, 0.3333, 0.1238], ["N", 0.6667, 0.6667, 0.1238], ["N", 0.8333, 1.0, 0.1238], ["N", 0.6667, 0.1667, 0.1238], ["N", 0.8333, 0.5, 0.1238], ["N", 0.0, 0.8333, 0.1238], ["N", 1.0, 0.3333, 0.1238], ["Ga", 0.1667, 0.6667, 0.1653], ["Ga", 0.3333, 1.0, 0.1653], ["Ga", 0.1667, 0.1667, 0.1653], ["Ga", 0.3333, 0.5, 0.1653], ["Ga", 0.5, 0.8333, 0.1653], ["Ga", 0.5, 0.3333, 0.1653], ["Ga", 0.6667, 0.6667, 0.1653], ["Ga", 0.8333, 1.0, 0.1653], ["Ga", 0.6667, 0.1667, 0.1653], ["Ga", 0.8333, 0.5, 0.1653], ["Ga", 0.0, 0.8333, 0.1653], ["Ga", 1.0, 0.3333, 0.1653], ["N", 0.0, 0.5, 0.1788], ["N", 0.1667, 0.8333, 0.1788], ["N", 0.0, 0.0, 0.1788], ["N", 0.1667, 0.3333, 0.1788], ["N", 0.3333, 0.6667, 0.1788], ["N", 0.3333, 0.1667, 0.1788], ["N", 0.5, 0.5, 0.1788], ["N", 0.6667, 0.8333, 0.1788], ["N", 0.5, 0.0, 0.1788], ["N", 0.6667, 0.3333, 0.1788], ["N", 0.8333, 0.6667, 0.1788], ["N", 0.8333, 0.1667, 0.1788], ["Ga", 0.0, 0.5, 0.2204], ["Ga", 0.1667, 0.8333, 0.2204], ["Ga", 0.0, 0.0, 0.2204], ["Ga", 0.1667, 0.3333, 0.2204], ["Ga", 0.3333, 0.6667, 0.2204], ["Ga", 0.3333, 0.1667, 0.2204], ["Ga", 0.5, 0.5, 0.2204], ["Ga", 0.6667, 0.8333, 0.2204], ["Ga", 0.5, 0.0, 0.2204], ["Ga", 0.6667, 0.3333, 0.2204], ["Ga", 0.8333, 0.6667, 0.2204], ["Ga", 0.8333, 0.1667, 0.2204], ["N", 0.1667, 0.6667, 0.2339], ["N", 0.3333, 1.0, 0.2339], ["N", 0.1667, 0.1667, 0.2339], ["N", 0.3333, 0.5, 0.2339], ["N", 0.5, 0.8333, 0.2339], ["N", 0.5, 0.3333, 0.2339], ["N", 0.6667, 0.6667, 0.2339], ["N", 0.8333, 1.0, 0.2339], ["N", 0.6667, 0.1667, 0.2339], ["N", 0.8333, 0.5, 0.2339], ["N", 0.0, 0.8333, 0.2339], ["N", 1.0, 0.3333, 0.2339], ["H", 0.3333, 1.0, 0.2556], ["H", 0.1667, 0.1667, 0.2556], ["H", 0.3333, 0.5, 0.2556], ["H", 0.5, 0.8333, 0.2556], ["H", 0.6667, 0.6667, 0.2556], ["H", 0.6667, 0.1667, 0.2556], ["H", 0.8333, 0.5, 0.2556], ["H", 0.0, 0.8333, 0.2556], ["H", 1.0, 0.3333, 0.2556], ["O", 0.6951, 0.3796, 0.9653], ["O", 0.6338, 0.5929, 0.8484], ["Zr", 0.9807, 0.4905, 0.8452], ["Sr", 0.153, 0.5961, 0.7252], ["Zr", 0.6864, 0.7126, 0.6619], ["Zr", 0.34, 0.4772, 0.6602], ["O", 0.9303, 0.0788, 0.7702], ["O", 0.0573, 0.402, 0.7585], ["Sr", 0.3814, 0.5196, 0.8553], ["Sr", 0.76, 0.6721, 0.8004], ["Zr", 0.0128, 0.3639, 0.6536], ["O", 0.1586, 0.4394, 0.687], ["O", 0.5088, 0.5132, 0.9595], ["O", 0.3341, 0.9868, 0.847], ["N", 0.525, 0.5168, 0.6392], ["O", 0.3548, 0.802, 0.7926], ["O", 0.4833, 0.2701, 0.8497], ["O", 0.4246, 0.8536, 0.6902], ["N", 0.7772, 0.4064, 0.86], ["Zr", 0.8565, 0.3683, 0.7729], ["Zr", 0.2925, 0.8009, 0.8331], ["N", 0.8518, 0.4927, 0.7387], ["N", 0.1664, 0.3293, 0.6363], ["Sr", 0.9904, 0.2216, 0.7225], ["Sr", 0.0513, 0.8293, 0.8826], ["Sr", 0.3977, 0.9905, 0.7583], ["O", 0.3165, 0.6522, 0.6366], ["O", 0.6579, 0.8229, 0.9629], ["O", 0.9362, 0.8065, 0.7479], ["O", 0.8076, 0.1343, 0.9591], ["N", 0.7888, 0.6321, 0.9068], ["O", 0.6569, 0.8459, 0.8024], ["Zr", 0.7936, 0.2502, 0.8859], ["Zr", 0.0667, 0.8445, 0.7132], ["Sr", 0.6661, 0.0464, 0.6628], ["O", 0.5615, 0.1865, 0.6874], ["O", 0.9953, 0.5188, 0.634], ["N", 0.0132, 0.3846, 0.8774], ["Zr", 0.7362, 0.3129, 0.711], ["Sr", 0.1347, 0.4734, 0.9277], ["O", 0.5016, 0.0058, 0.9605], ["O", 0.1671, 0.881, 0.9656], ["O", 0.3152, 0.6961, 0.9576], ["N", 0.5693, 0.8943, 0.751], ["N", 0.0912, 0.6978, 0.8439], ["Zr", 0.3047, 0.8117, 0.6552], ["Zr", 0.8758, 0.5537, 0.9385], ["O", 0.0813, 0.6791, 0.9202], ["O", 0.7695, 0.4546, 0.8012], ["Zr", 0.6583, 0.6751, 0.9322], ["O", 0.1639, 0.2981, 0.8342], ["O", 0.9937, 0.3966, 0.8097], ["O", 0.872, 0.2896, 0.6865], ["Zr", 0.5291, 0.7874, 0.7132], ["Zr", 0.6508, 0.4842, 0.8794], ["O", 0.6305, 0.1261, 0.856], ["Zr", 0.26, 0.8294, 0.9385], ["O", 0.6744, 0.8439, 0.6345], ["O", 0.2152, 0.3447, 0.959], ["N", 0.8688, 0.7192, 0.6879], ["Zr", 0.5769, 0.2156, 0.9406], ["Zr", 0.3672, 0.3502, 0.9328], ["Zr", 0.5232, 0.3162, 0.6617], ["O", 0.0739, 0.0427, 0.8639], ["Sr", 0.248, 0.1315, 0.8267], ["O", 0.7086, 0.875, 0.6913], ["O", 0.2138, 0.0106, 0.7842], ["O", 0.2231, 0.3148, 0.9009], ["Zr", 0.159, 0.3741, 0.7929], ["Zr", 0.6627, 0.9791, 0.9362], ["O", 0.3473, 0.3206, 0.6814], ["O", 0.3898, 0.206, 0.9591], ["O", 0.5019, 0.6156, 0.6895], ["O", 0.3419, 0.5374, 0.8023], ["Zr", 0.7671, 0.6123, 0.7276], ["O", 0.1263, 0.7208, 0.6838], ["N", 0.1448, 0.8463, 0.6362], ["O", 0.7767, 0.3634, 0.9184], ["O", 0.8245, 0.6965, 0.6311], ["O", 0.865, 0.1864, 0.6336], ["O", 0.4046, 0.7473, 0.8565], ["O", 0.5014, 0.5202, 0.9054], ["O", 0.4615, 0.9642, 0.6333], ["Zr", 0.9711, 0.6785, 0.6538], ["O", 0.6313, 0.4423, 0.7024], ["O", 0.1995, 0.8251, 0.7364], ["N", 0.6024, 0.0912, 0.9098], ["O", 0.6762, 0.3501, 0.6352], ["Sr", 0.1603, 0.1108, 0.6598], ["O", 0.9936, 0.4999, 0.9632], ["Zr", 0.4569, 0.1024, 0.8796], ["Zr", 0.6503, 0.2843, 0.8264], ["Sr", 0.6592, 0.9016, 0.8585], ["O", 0.4941, 0.2757, 0.9074], ["O", 0.6251, 0.6081, 0.7559], ["Zr", 0.0637, 0.2132, 0.8728], ["O", 0.8171, 0.6723, 0.9624], ["O", 0.857, 0.1021, 0.8851], ["O", 0.3804, 0.6236, 0.7408], ["O", 0.3007, 0.962, 0.9058], ["O", 0.2148, 0.2599, 0.7685], ["O", 0.3678, 0.1826, 0.6347], ["N", 0.1261, 0.0518, 0.7169], ["Sr", 0.4078, 0.4184, 0.7299], ["Zr", 0.0876, 0.0378, 0.7597], ["N", 0.7637, 0.204, 0.7424], ["Zr", 0.4735, 0.7227, 0.7787], ["Zr", 0.7298, 0.0357, 0.7753], ["N", 0.691, 0.1725, 0.7973], ["O", 0.6567, 0.8312, 0.9091]]}, "structure_after_r2scan": {"lattice_angstrom": [[9.567, 5.524, 0.0], [-9.567, 5.524, 0.0], [0.0, 0.0, 47.146]], "sites_fractional": [["Ga", 0.0017, 0.5019, 0.5934], ["Ga", 0.1648, 0.8366, 0.597], ["Ga", 0.9992, 0.9987, 0.5866], ["Ga", 0.1682, 0.3299, 0.5966], ["Ga", 0.333, 0.6604, 0.5961], ["Ga", 0.3439, 0.1677, 0.5957], ["Ga", 0.5055, 0.4992, 0.5987], ["Ga", 0.6648, 0.8292, 0.5958], ["Ga", 0.4928, 0.9923, 0.5955], ["Ga", 0.67, 0.3355, 0.597], ["Ga", 0.8277, 0.6673, 0.5926], ["Ga", 0.8355, 0.1675, 0.5949], ["N", 0.1697, 0.6696, 0.5821], ["N", 0.3311, 0.9978, 0.5812], ["N", 0.1712, 0.1643, 0.5818], ["N", 0.3356, 0.4963, 0.5825], ["N", 0.4987, 0.8284, 0.5818], ["N", 0.5048, 0.3354, 0.5817], ["N", 0.6624, 0.6652, 0.5806], ["N", 0.8314, 0.9987, 0.581], ["N", 0.6643, 0.1633, 0.5831], ["N", 0.8345, 0.5016, 0.5813], ["N", 0.9988, 0.8315, 0.5801], ["N", 0.0025, 0.3344, 0.5812], ["Ga", 0.168, 0.6677, 0.5406], ["Ga", 0.333, 0.9997, 0.5403], ["Ga", 0.1701, 0.1691, 0.5396], ["Ga", 0.3347, 0.5002, 0.5411], ["Ga", 0.4993, 0.8323, 0.5406], ["Ga", 0.5013, 0.3348, 0.5408], ["Ga", 0.6646, 0.6658, 0.54], ["Ga", 0.8305, 0.9995, 0.5392], ["Ga", 0.6654, 0.1664, 0.5411], ["Ga", 0.8328, 0.4992, 0.54], ["Ga", 0.0005, 0.8312, 0.5389], ["Ga", 0.0009, 0.3338, 0.5401], ["N", 0.0, 0.5, 0.5265], ["N", 0.1667, 0.8333, 0.5265], ["N", 0.0, 0.0, 0.5265], ["N", 0.1667, 0.3333, 0.5265], ["N", 0.3333, 0.6667, 0.5265], ["N", 0.3333, 0.1667, 0.5265], ["N", 0.5, 0.5, 0.5265], ["N", 0.6667, 0.8333, 0.5265], ["N", 0.5, 0.0, 0.5265], ["N", 0.6667, 0.3333, 0.5265], ["N", 0.8333, 0.6667, 0.5265], ["N", 0.8333, 0.1667, 0.5265], ["Ga", 0.0, 0.5, 0.4849], ["Ga", 0.1667, 0.8333, 0.4849], ["Ga", 0.0, 0.0, 0.4849], ["Ga", 0.1667, 0.3333, 0.4849], ["Ga", 0.3333, 0.6667, 0.4849], ["Ga", 0.3333, 0.1667, 0.4849], ["Ga", 0.5, 0.5, 0.4849], ["Ga", 0.6667, 0.8333, 0.4849], ["Ga", 0.5, 0.0, 0.4849], ["Ga", 0.6667, 0.3333, 0.4849], ["Ga", 0.8333, 0.6667, 0.4849], ["Ga", 0.8333, 0.1667, 0.4849], ["N", 0.1667, 0.6667, 0.4714], ["N", 0.3333, 1.0, 0.4714], ["N", 0.1667, 0.1667, 0.4714], ["N", 0.3333, 0.5, 0.4714], ["N", 0.5, 0.8333, 0.4714], ["N", 0.5, 0.3333, 0.4714], ["N", 0.6667, 0.6667, 0.4714], ["N", 0.8333, 1.0, 0.4714], ["N", 0.6667, 0.1667, 0.4714], ["N", 0.8333, 0.5, 0.4714], ["N", 0.0, 0.8333, 0.4714], ["N", 1.0, 0.3333, 0.4714], ["Ga", 0.1667, 0.6667, 0.4299], ["Ga", 0.3333, 1.0, 0.4299], ["Ga", 0.1667, 0.1667, 0.4299], ["Ga", 0.3333, 0.5, 0.4299], ["Ga", 0.5, 0.8333, 0.4299], ["Ga", 0.5, 0.3333, 0.4299], ["Ga", 0.6667, 0.6667, 0.4299], ["Ga", 0.8333, 1.0, 0.4299], ["Ga", 0.6667, 0.1667, 0.4299], ["Ga", 0.8333, 0.5, 0.4299], ["Ga", 0.0, 0.8333, 0.4299], ["Ga", 1.0, 0.3333, 0.4299], ["N", 0.0, 0.5, 0.4163], ["N", 0.1667, 0.8333, 0.4163], ["N", 0.0, 0.0, 0.4163], ["N", 0.1667, 0.3333, 0.4163], ["N", 0.3333, 0.6667, 0.4163], ["N", 0.3333, 0.1667, 0.4163], ["N", 0.5, 0.5, 0.4163], ["N", 0.6667, 0.8333, 0.4163], ["N", 0.5, 0.0, 0.4163], ["N", 0.6667, 0.3333, 0.4163], ["N", 0.8333, 0.6667, 0.4163], ["N", 0.8333, 0.1667, 0.4163], ["Ga", 0.0, 0.5, 0.3748], ["Ga", 0.1667, 0.8333, 0.3748], ["Ga", 0.0, 0.0, 0.3748], ["Ga", 0.1667, 0.3333, 0.3748], ["Ga", 0.3333, 0.6667, 0.3748], ["Ga", 0.3333, 0.1667, 0.3748], ["Ga", 0.5, 0.5, 0.3748], ["Ga", 0.6667, 0.8333, 0.3748], ["Ga", 0.5, 0.0, 0.3748], ["Ga", 0.6667, 0.3333, 0.3748], ["Ga", 0.8333, 0.6667, 0.3748], ["Ga", 0.8333, 0.1667, 0.3748], ["N", 0.1667, 0.6667, 0.3612], ["N", 0.3333, 1.0, 0.3612], ["N", 0.1667, 0.1667, 0.3612], ["N", 0.3333, 0.5, 0.3612], ["N", 0.5, 0.8333, 0.3612], ["N", 0.5, 0.3333, 0.3612], ["N", 0.6667, 0.6667, 0.3612], ["N", 0.8333, 1.0, 0.3612], ["N", 0.6667, 0.1667, 0.3612], ["N", 0.8333, 0.5, 0.3612], ["N", 0.0, 0.8333, 0.3612], ["N", 1.0, 0.3333, 0.3612], ["H", 0.3333, 1.0, 0.3396], ["H", 0.1667, 0.1667, 0.3396], ["H", 0.3333, 0.5, 0.3396], ["H", 0.5, 0.8333, 0.3396], ["H", 0.6667, 0.6667, 0.3396], ["H", 0.6667, 0.1667, 0.3396], ["H", 0.8333, 0.5, 0.3396], ["H", 0.0, 0.8333, 0.3396], ["H", 1.0, 0.3333, 0.3396], ["Ga", 0.0021, 0.4979, 0.0014], ["Ga", 0.1645, 0.8366, 0.0025], ["Ga", 0.0007, 0.0013, 0.0068], ["Ga", 0.1729, 0.3343, 0.9969], ["Ga", 0.3317, 0.6694, 0.9968], ["Ga", 0.3421, 0.1679, 0.9985], ["Ga", 0.5003, 0.5021, 0.9991], ["Ga", 0.6677, 0.8321, 0.9986], ["Ga", 0.4963, 0.9979, 0.0005], ["Ga", 0.6708, 0.3427, 0.0028], ["Ga", 0.8302, 0.6661, 0.0007], ["Ga", 0.8275, 0.1673, 0.9978], ["N", 0.1681, 0.6692, 0.0138], ["N", 0.3334, 0.0024, 0.0148], ["N", 0.1721, 0.1674, 0.0122], ["N", 0.3332, 0.5037, 0.0121], ["N", 0.5011, 0.8326, 0.0124], ["N", 0.4999, 0.3376, 0.0142], ["N", 0.665, 0.667, 0.0138], ["N", 0.8328, 0.0021, 0.0129], ["N", 0.6639, 0.1683, 0.0137], ["N", 0.8393, 0.5058, 0.0153], ["N", 0.9952, 0.8326, 0.0149], ["N", 0.0018, 0.3266, 0.0124], ["Ga", 0.1676, 0.6666, 0.0549], ["Ga", 0.3342, 0.0013, 0.0554], ["Ga", 0.1699, 0.1693, 0.0549], ["Ga", 0.3335, 0.5013, 0.0538], ["Ga", 0.4994, 0.8324, 0.0541], ["Ga", 0.4997, 0.3343, 0.0551], ["Ga", 0.6658, 0.6663, 0.0548], ["Ga", 0.831, 0.0002, 0.0551], ["Ga", 0.6661, 0.1666, 0.0549], ["Ga", 0.8345, 0.501, 0.0558], ["Ga", 0.999, 0.8315, 0.0563], ["Ga", 0.0004, 0.3316, 0.0541], ["N", 0.0, 0.5, 0.0687], ["N", 0.1667, 0.8333, 0.0687], ["N", 0.0, 0.0, 0.0687], ["N", 0.1667, 0.3333, 0.0687], ["N", 0.3333, 0.6667, 0.0687], ["N", 0.3333, 0.1667, 0.0687], ["N", 0.5, 0.5, 0.0687], ["N", 0.6667, 0.8333, 0.0687], ["N", 0.5, 0.0, 0.0687], ["N", 0.6667, 0.3333, 0.0687], ["N", 0.8333, 0.6667, 0.0687], ["N", 0.8333, 0.1667, 0.0687], ["Ga", 0.0, 0.5, 0.1102], ["Ga", 0.1667, 0.8333, 0.1102], ["Ga", 0.0, 0.0, 0.1102], ["Ga", 0.1667, 0.3333, 0.1102], ["Ga", 0.3333, 0.6667, 0.1102], ["Ga", 0.3333, 0.1667, 0.1102], ["Ga", 0.5, 0.5, 0.1102], ["Ga", 0.6667, 0.8333, 0.1102], ["Ga", 0.5, 0.0, 0.1102], ["Ga", 0.6667, 0.3333, 0.1102], ["Ga", 0.8333, 0.6667, 0.1102], ["Ga", 0.8333, 0.1667, 0.1102], ["N", 0.1667, 0.6667, 0.1238], ["N", 0.3333, 1.0, 0.1238], ["N", 0.1667, 0.1667, 0.1238], ["N", 0.3333, 0.5, 0.1238], ["N", 0.5, 0.8333, 0.1238], ["N", 0.5, 0.3333, 0.1238], ["N", 0.6667, 0.6667, 0.1238], ["N", 0.8333, 1.0, 0.1238], ["N", 0.6667, 0.1667, 0.1238], ["N", 0.8333, 0.5, 0.1238], ["N", 0.0, 0.8333, 0.1238], ["N", 1.0, 0.3333, 0.1238], ["Ga", 0.1667, 0.6667, 0.1653], ["Ga", 0.3333, 1.0, 0.1653], ["Ga", 0.1667, 0.1667, 0.1653], ["Ga", 0.3333, 0.5, 0.1653], ["Ga", 0.5, 0.8333, 0.1653], ["Ga", 0.5, 0.3333, 0.1653], ["Ga", 0.6667, 0.6667, 0.1653], ["Ga", 0.8333, 1.0, 0.1653], ["Ga", 0.6667, 0.1667, 0.1653], ["Ga", 0.8333, 0.5, 0.1653], ["Ga", 0.0, 0.8333, 0.1653], ["Ga", 1.0, 0.3333, 0.1653], ["N", 0.0, 0.5, 0.1788], ["N", 0.1667, 0.8333, 0.1788], ["N", 0.0, 0.0, 0.1788], ["N", 0.1667, 0.3333, 0.1788], ["N", 0.3333, 0.6667, 0.1788], ["N", 0.3333, 0.1667, 0.1788], ["N", 0.5, 0.5, 0.1788], ["N", 0.6667, 0.8333, 0.1788], ["N", 0.5, 0.0, 0.1788], ["N", 0.6667, 0.3333, 0.1788], ["N", 0.8333, 0.6667, 0.1788], ["N", 0.8333, 0.1667, 0.1788], ["Ga", 0.0, 0.5, 0.2204], ["Ga", 0.1667, 0.8333, 0.2204], ["Ga", 0.0, 0.0, 0.2204], ["Ga", 0.1667, 0.3333, 0.2204], ["Ga", 0.3333, 0.6667, 0.2204], ["Ga", 0.3333, 0.1667, 0.2204], ["Ga", 0.5, 0.5, 0.2204], ["Ga", 0.6667, 0.8333, 0.2204], ["Ga", 0.5, 0.0, 0.2204], ["Ga", 0.6667, 0.3333, 0.2204], ["Ga", 0.8333, 0.6667, 0.2204], ["Ga", 0.8333, 0.1667, 0.2204], ["N", 0.1667, 0.6667, 0.2339], ["N", 0.3333, 1.0, 0.2339], ["N", 0.1667, 0.1667, 0.2339], ["N", 0.3333, 0.5, 0.2339], ["N", 0.5, 0.8333, 0.2339], ["N", 0.5, 0.3333, 0.2339], ["N", 0.6667, 0.6667, 0.2339], ["N", 0.8333, 1.0, 0.2339], ["N", 0.6667, 0.1667, 0.2339], ["N", 0.8333, 0.5, 0.2339], ["N", 0.0, 0.8333, 0.2339], ["N", 1.0, 0.3333, 0.2339], ["H", 0.3333, 1.0, 0.2556], ["H", 0.1667, 0.1667, 0.2556], ["H", 0.3333, 0.5, 0.2556], ["H", 0.5, 0.8333, 0.2556], ["H", 0.6667, 0.6667, 0.2556], ["H", 0.6667, 0.1667, 0.2556], ["H", 0.8333, 0.5, 0.2556], ["H", 0.0, 0.8333, 0.2556], ["H", 1.0, 0.3333, 0.2556], ["O", 0.6929, 0.3686, 0.9645], ["O", 0.6319, 0.5666, 0.8486], ["Zr", 0.9786, 0.4694, 0.8441], ["Sr", 0.1414, 0.5619, 0.7258], ["Zr", 0.6818, 0.6977, 0.6621], ["Zr", 0.3356, 0.4585, 0.6606], ["O", 0.9214, 0.0449, 0.769], ["O", 0.0502, 0.36, 0.7578], ["Sr", 0.3785, 0.4843, 0.8548], ["Sr", 0.7559, 0.6422, 0.801], ["Zr", 0.0076, 0.3452, 0.6539], ["O", 0.1548, 0.4183, 0.6867], ["O", 0.5068, 0.5057, 0.9596], ["O", 0.3527, 0.9674, 0.8451], ["N", 0.521, 0.5069, 0.6389], ["O", 0.3436, 0.761, 0.7936], ["O", 0.4804, 0.2433, 0.8508], ["O", 0.418, 0.8334, 0.6906], ["N", 0.7766, 0.3829, 0.8596], ["Zr", 0.8549, 0.3383, 0.7734], ["Zr", 0.2903, 0.7726, 0.834], ["N", 0.8472, 0.4633, 0.7388], ["N", 0.1616, 0.3119, 0.6361], ["Sr", 0.9754, 0.1826, 0.7219], ["Sr", 0.0372, 0.7981, 0.8845], ["Sr", 0.3774, 0.9468, 0.7604], ["O", 0.3116, 0.6368, 0.6363], ["O", 0.6878, 0.8285, 0.9599], ["O", 0.9247, 0.7772, 0.7476], ["O", 0.7712, 0.1305, 0.9605], ["N", 0.7889, 0.6066, 0.9065], ["O", 0.6528, 0.8129, 0.8022], ["Zr", 0.7976, 0.2348, 0.8867], ["Zr", 0.0553, 0.8123, 0.7133], ["Sr", 0.6598, 0.0245, 0.6627], ["O", 0.5602, 0.1662, 0.6849], ["O", 0.9934, 0.5009, 0.6337], ["N", 0.0104, 0.3536, 0.875], ["Zr", 0.7281, 0.2839, 0.7118], ["Sr", 0.1399, 0.4655, 0.9273], ["O", 0.4654, 0.9911, 0.9618], ["O", 0.1559, 0.866, 0.9648], ["O", 0.3122, 0.6826, 0.9578], ["N", 0.5578, 0.8651, 0.7518], ["N", 0.0887, 0.6768, 0.8457], ["Zr", 0.2973, 0.7923, 0.6557], ["Zr", 0.8781, 0.5365, 0.9391], ["O", 0.0812, 0.6622, 0.9216], ["O", 0.7624, 0.4216, 0.8011], ["Zr", 0.6624, 0.6574, 0.9315], ["O", 0.1592, 0.2652, 0.8346], ["O", 0.0078, 0.3921, 0.8081], ["O", 0.8662, 0.2647, 0.687], ["Zr", 0.5213, 0.7652, 0.7134], ["Zr", 0.6478, 0.4576, 0.8797], ["O", 0.6396, 0.1038, 0.8574], ["Zr", 0.2661, 0.8246, 0.9399], ["O", 0.6743, 0.8332, 0.6345], ["O", 0.2134, 0.3322, 0.9587], ["N", 0.855, 0.6869, 0.6879], ["Zr", 0.588, 0.187, 0.9426], ["Zr", 0.3712, 0.3332, 0.934], ["Zr", 0.5244, 0.3024, 0.6624], ["O", 0.0473, 0.0078, 0.8637], ["Sr", 0.2364, 0.092, 0.828], ["O", 0.7025, 0.8569, 0.6917], ["O", 0.1939, 0.9683, 0.7857], ["O", 0.2281, 0.29, 0.9005], ["Zr", 0.1562, 0.3402, 0.7933], ["Zr", 0.7172, 0.9816, 0.9288], ["O", 0.3457, 0.3022, 0.6811], ["O", 0.3905, 0.1959, 0.9601], ["O", 0.4988, 0.5958, 0.6896], ["O", 0.3428, 0.4995, 0.8011], ["Zr", 0.7574, 0.5811, 0.7285], ["O", 0.1148, 0.6922, 0.6832], ["N", 0.1391, 0.8301, 0.6368], ["O", 0.787, 0.3434, 0.9188], ["O", 0.8258, 0.6913, 0.6312], ["O", 0.8575, 0.1728, 0.6332], ["O", 0.4028, 0.7128, 0.8556], ["O", 0.5034, 0.494, 0.9053], ["O", 0.453, 0.9447, 0.6331], ["Zr", 0.9611, 0.655, 0.6536], ["O", 0.6183, 0.4102, 0.7045], ["O", 0.1859, 0.7894, 0.7366], ["N", 0.6038, 0.0599, 0.9104], ["O", 0.6823, 0.3532, 0.6355], ["Sr", 0.1636, 0.0891, 0.6607], ["O", 0.9936, 0.4782, 0.9635], ["Zr", 0.4593, 0.0772, 0.8807], ["Zr", 0.6469, 0.2528, 0.8271], ["Sr", 0.6514, 0.8644, 0.8555], ["O", 0.5019, 0.2484, 0.9088], ["O", 0.6163, 0.5778, 0.7569], ["Zr", 0.065, 0.1889, 0.8749], ["O", 0.8208, 0.6602, 0.9618], ["O", 0.8716, 0.0922, 0.8991], ["O", 0.3737, 0.5966, 0.7405], ["O", 0.2953, 0.9355, 0.9038], ["O", 0.2107, 0.2236, 0.7691], ["O", 0.372, 0.1732, 0.6342], ["N", 0.1187, 0.02, 0.7166], ["Sr", 0.3976, 0.3905, 0.7307], ["Zr", 0.0793, 0.0054, 0.7597], ["N", 0.7534, 0.1726, 0.7428], ["Zr", 0.4684, 0.6892, 0.7787], ["Zr", 0.7236, 0.005, 0.7754], ["N", 0.7061, 0.1484, 0.7994], ["O", 0.6664, 0.8047, 0.9054]]}, "definitions": "The barrier for holes is the channel's valence edge less the insulator's, and that for electrons is the insulator's conduction edge less the channel's. By our own rule, the glass's valence edge passes over one filled level for every 20 anions, which in oxides usually puts it 0.2 to 0.7 eV under the highest, and with nitrogen can put it further. Its conduction edge passes over up to as many empty levels that are spread over fewer than ten atoms.", "notes_on_the_results": {"known_limit": "Against 12 measured cases on GaN and SiC, ten of this method's conduction edges were within about 0.8 eV, as often high as low. MgO's was about 3 eV too low, and that of an oxide of Al and Ti 1.5 eV too high. So a change in the barrier for electrons between insulators was no better than predicting none. "}, "run_times": ["r²SCAN and HSE06 on the channel's crystal (4 atoms): 11 s on 16 vCPUs (Intel Xeon).", "melt, quench and vibrations of the glass with PET-MAD, 6 runs (102 atoms): 1,899 to 3,246 s each on 4 vCPUs (AMD EPYC).", "r²SCAN relaxation of the glass in the DFT code, 6 runs (102 atoms): 180 to 456 s each on 16 vCPUs (AMD EPYC, Intel Xeon).", "levels of the glass in the DFT code, once with HSE06 and twice with dielectric-dependent PBE0, 6 runs (102 atoms): 220 to 467 s each on 16 vCPUs (AMD EPYC, Intel Xeon).", "melt and quench of the insulator on the channel with PET-MAD, 10 runs (278 atoms): 698 to 2,138 s each on 16 vCPUs (AMD EPYC, Intel Xeon).", "r²SCAN relaxation of the stack in the DFT code, 10 runs (368 atoms): 412 to 1,129 s each on 16 vCPUs (AMD EPYC, Intel Xeon)."]}